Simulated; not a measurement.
{"formula": "Pb3Gd8O8", "space_group": "C2/m", "property": "relaxed structure and formation energy", "method": {"name": "r²SCAN", "program": "our DFT code", "known_error": "On oxides and halides in our tests, it missed measured formation enthalpies by 0.07 eV per atom and volumes by 1% on average. Its competing phases and elements may have used any of our builds. Put on one zero, their energies agreed within 0.13 meV per atom in nine of ten, but about one magnetic run in fifty ended in another state."}, "notes": ["A learned potential took the relaxation's first steps, and DFT finished it. No distortion of lower symmetry was looked for, except any that an order of spins or orbitals brings, so the crystal may be unstable against one.", "The values with spin–orbit coupling rest on a further run, with no atom moved and the spins started along c. All the others leave it out. In our tests on six compounds, our DFT code and VASP differed by 0.01 eV per atom on average in the coupling's effect on the formation energy.", "The hull is built from a list of measured and predicted phases of these elements, in the same method. Most of those were relaxed by a learned potential and then loosely by DFT, which in a few left the potential's cell as it was.", "Without spin–orbit coupling, which lowers free atoms of Tl, Pb, Bi and Po, the cohesive energy is too high.", "The states at the Fermi level are averaged over about 0.1 eV.", "A label such as Pb1 counts that element's sites, in the structure's order.", "The formation energy is relative to fcc Pb, ferromagnetic hcp Gd and O₂ molecules.", "Our list of phases has no other structure of this formula, so none was compared.", "Without a U, r²SCAN can turn an insulating oxide or halide with moments into a metal.", "r²SCAN can choose the wrong magnetic order in a metal."], "caution": "Some of these results are doubtful; see the notes after them.", "structure": {"cell": {"a": 14.094, "b": 3.835, "c": 15.046, "beta": 111.13}, "sites": [["Pb", "2a", 0, 0, 0], ["Pb", "4i", 0.1628, 0, 0.251], ["Gd", "4i", 0.1202, 0, 0.6468], ["Gd", "4i", 0.2802, 0, 0.9137], ["Gd", "4i", 0.3556, 0, 0.5747], ["Gd", "4i", 0.4478, 0, 0.1799], ["O", "4i", 0.1212, 0, 0.7934], ["O", "4i", 0.168, 0, 0.5118], ["O", "4i", 0.2948, 0, 0.0679], ["O", "4i", 0.471, 0, 0.3673]], "relaxed_in": "r²SCAN", "before_relaxation": {"source": "a guess, made by putting other elements into another crystal's structure, and relaxing or resizing it with learned potentials", "space_group": "C2/m", "cell": {"a": 14.135, "b": 3.8, "c": 15.142, "beta": 111.12}, "sites": [["Pb", "2a", 0, 0, 0], ["Pb", "4i", 0.1626, 0, 0.2509], ["Gd", "4i", 0.123, 0, 0.648], ["Gd", "4i", 0.2812, 0, 0.9143], ["Gd", "4i", 0.3559, 0, 0.5756], ["Gd", "4i", 0.4472, 0, 0.1808], ["O", "4i", 0.123, 0, 0.7938], ["O", "4i", 0.1679, 0, 0.5124], ["O", "4i", 0.2951, 0, 0.0676], ["O", "4i", 0.4709, 0, 0.3638]]}}, "values": {"formation_energy_eV_per_atom": -2.831, "energy_above_hull_meV_per_atom": 0, "cohesive_energy_eV_per_atom": 6.16, "band_gap_eV": 0.0, "states_at_fermi_level_per_eV_per_atom": 0.05, "unenhanced_sommerfeld_coefficient_mJ_per_K2_per_mol_of_atoms": 0.13, "density_g_per_cm3": 8.79, "volume_Å3_per_atom": 19.96, "magnetic_order": "antiferromagnetic", "kind_of_order_is_decided_in_this_method": false, "net_moment_μB_per_formula_unit": 0.0, "formation_energy_with_spin_orbit_eV_per_atom": -2.842, "band_gap_with_spin_orbit_eV": 0.0, "states_at_fermi_level_with_spin_orbit_per_eV_per_atom": 0.07, "dimensions_of_bonding": 3, "is_polar": false, "nearest_neighbours_Å": {"Gd–O": 2.2, "Pb–Gd": 3.33}, "neighbours": {"Pb1": "8 Gd (4 at 3.47 and 4 at 3.60 Å) and 2 Pb at 3.64 Å", "Pb2": "8 Gd at 3.33 to 3.47 Å and 1 Pb at 3.64 Å", "Gd1": "4 O (1 at 2.20, 2 at 2.28 and 1 at 2.36 Å) and 2 Pb at 3.47 Å [GdO₄, with angles of 84, 104, 115 and 164°]", "Gd2": "4 O (3 at 2.25 and 1 at 2.32 Å) and 4 Pb (2 at 3.45 and 2 at 3.47 Å)", "Gd3": "4 O (2 at 2.27, 1 at 2.28 and 1 at 2.47 Å) and 2 Pb at 3.33 Å [GdO₄, with angles of 82, 98, 115 and 180°]", "Gd4": "4 O (1 at 2.21, 2 at 2.25 and 1 at 2.72 Å), 4 Pb (2 at 3.42 and 2 at 3.60 Å) and 7 Gd at 3.57 to 3.84 Å", "O1 and O3": "4 Gd at 2.20 to 2.32 Å", "O2": "4 Gd (2 at 2.27, 1 at 2.36 and 1 at 2.47 Å)", "O4": "4 Gd (3 at 2.28 and 1 at 2.72 Å)"}, "lowest_mixture_of_other_formulas": [{"formula": "PbGd2O2", "space_group": "I4/mmm", "share_of_atoms": 0.489, "formation_energy_eV_per_atom": -2.716, "structure_is_by_analogy": true}, {"formula": "Gd2O3", "space_group": "Ia-3", "share_of_atoms": 0.376, "formation_energy_eV_per_atom": -3.722, "structure_is_from": "the Materials Project"}, {"formula": "Gd5Pb4", "space_group": "Pnma", "share_of_atoms": 0.135, "formation_energy_eV_per_atom": -0.706, "structure_is_by_analogy": true}], "energy_above_that_mixture_meV_per_atom": -9}, "notes_on_the_results": {"notes": ["Through their 4 O, Gd1 and Gd3 each share edges with 2 Gd, and corners with 8 Gd (Gd–O–Gd 96 to 122°). Through their 4 O, Gd2 and Gd4 each share edges with 4 Gd, and corners with 4 Gd (Gd–O–Gd 96 to 119°). That count leaves out Pb.", "The relaxed crystal is itself among the listed phases, one built by analogy with a form of Gd₈Sb₃O₈.", "The magnetic order is undecided, since the lowest states are too close to rank with confidence.", "Its electrons could fill whole bands, but these overlap the next by at least 1.39 eV."]}, "run_times": {"relaxation_and_ground_state": ["The learned potential PET-OMat, first guess at the structure, which DFT may not use (19 atoms): 12 s on 4 vCPUs (AMD EPYC).", "Our DFT code, r²SCAN single point (19 atoms, 36 k-points, spin-polarised): 51 s on 4 vCPUs (Intel Xeon).", "Our DFT code, r²SCAN single point, 55 runs (spin-polarised): from 26 s (19 atoms, 120 k-points, light settings) to 3.3 min (38 atoms, 160 k-points) on 16 vCPUs, summing to 52 min.", "Our DFT code, r²SCAN relaxation (19 atoms, 120 k-points, spin-polarised, 5 steps): 75 s on 16 vCPUs (Intel Xeon).", "Our DFT code, r²SCAN single point with band energies (38 atoms, 160 k-points, bands at 208 k-points, spin-polarised): 8.6 min on 16 vCPUs (Intel Xeon).", "Our DFT code, r²SCAN single point with density of states (38 atoms, 30 k-points, 240-point k-mesh for the density of states, spin-polarised): 3.2 min on 16 vCPUs (Intel Xeon).", "Our DFT code, r²SCAN+SOC single point with density of states (38 atoms, 30 k-points, 240-point k-mesh for the density of states): 15 min on 16 vCPUs (Intel Xeon).", "Together these used 21 vCPU-hours."]}}